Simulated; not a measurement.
{"formula": "SrPd2F11", "space_group": "I4/mcm", "property": "Bader charges", "method": {"name": "r²SCAN, with Bader's analysis of the density", "program": "our DFT code", "known_error": "In our tests on over 100 crystals, our DFT code's and VASP's mean charges of an element differed by 0.01 e in the median, and by about 0.3 e at most, in perchlorates, where our DFT code's match a calculation with all the electrons."}, "notes": ["Sites are numbered by element in the order of the structure's list, and are given only where an element's atoms differ by 0.05 e or more.", "A Bader charge is not an oxidation state: in a salt it's usually smaller, and in an alloy it also counts how the atoms share the space.", "Our own script averages the atoms' charges, and gives any maximum of the density on a bond between two like atoms of a non-metal or metalloid to those atoms.", "Electrons between the atoms, as in an electride, count as an atom's unless the density has a maximum there.", "The remaining notes are on the crystal's structure and ground state.", "Without a U, r²SCAN can turn an insulating oxide or halide with moments into a metal.", "r²SCAN can give a metal moments that are too large, or that the real one lacks, and can choose the wrong order."], "caution": "The crystal's structure or ground state is in some doubt; see the notes after the results.", "structure": {"cell": {"a": 8.934, "c": 10.621}, "sites": [["Sr", "4a", 0, 0, 0.25], ["Pd", "8h", 0.158, 0.658, 0], ["F", "4d", 0, 0.5, 0], ["F", "8h", 0.3025, 0.8025, 0], ["F", "32m", 0.0544, 0.2336, 0.3738]], "relaxed_in": "r²SCAN", "starting_structure": "a calculated one from the Alexandria database"}, "values": {"mean_charges_e": {"Sr": 1.79, "Pd": 2.03, "F": -0.53}, "charges_of_unlike_sites_e": {"F1": -0.55, "F2": -0.41, "F3": -0.56}, "mean_basin_volumes_Å3": {"Sr": 16.9, "Pd": 10.0, "F": 14.5}}, "ground_state": {"method": "r²SCAN", "program": "our DFT code", "energy_above_hull_meV_per_atom": 32, "magnetic_order": "ferromagnetic", "kind_of_order_is_decided_in_this_method": false}, "notes_on_the_results": {"notes": ["The basins leave out 7% of the cell, where the density is under 0.001 electrons per bohr³.", "The remaining notes are on the crystal's structure and ground state.", "The magnetic order is undecided, since the lowest states are too close to rank with confidence.", "The ground state's Fermi level lies about 0.1 eV below a gap of about 1.6 eV, with 2 holes between them for every 28 atoms."]}, "run_times": {"this_property": ["Our DFT code, r²SCAN single point with Bader charges (28 atoms, 6×6×6 k-mesh, spin-polarised): 84 s on 16 vCPUs (AMD EPYC)."]}}